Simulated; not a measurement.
{"formula": "GeSi", "space_group": "F-43m", "property": "a dopant's or impurity's charge states, levels and formation energy", "of": {"defect": "Sr on Ge's site"}, "series": ["Guests on Ge's site in GeSi (F-43m)", "Sr on Ge's site in different crystals"], "results": {"r²SCAN": {"method": {"name": "r²SCAN supercell at one k-point, searched from several starting structures in PBEsol, corrected for its size, and set against HSE06's band edges, with the energies of the states that are stable or nearly so from a larger supercell of 128 atoms at four k-points", "program": "VASP 6.6.1 for the supercells and the alignment of the band edges, and our DFT code for the host's permittivities, gap in HSE06 and competing phases, with our own scripts for the search, the relaxations and the size correction", "known_error": "As it's run here, against 16 measured levels of s and p elements on a site (12 in Si or Ge), this method was 0.09 eV off on average, or 7% of the gap (34% at worst), where guessing mid-gap is 31% off. That passed our mark. It gave no value for 2 more. The tests of the method as it's run here weren't blind: the calculation, and our rules for which values count, were refined after results on those cases had been seen, though nothing was fitted to them. Formation energies were checked only for 8 interstitial 3d metals in Si, and were 0.43 eV (16%) from measured ones on average, and mostly too low.", "formation_energies": "They are VASP's, all shifted by under 0.01 eV, which is our DFT code's difference from it on single points at a charge of −1, each with its own elements. That is because VASP's PAW files here are lighter."}, "values": {"host_band_gap_in_HSE06_eV": 1.09, "stable_charges": [0, -1, -2], "further_charges_may_be_stable": true, "transition_levels": [{"charges": "0/-1", "above_valence_band_eV": 0.46, "below_conduction_band_eV": 0.63}, {"charges": "-1/-2", "above_valence_band_eV": 0.9, "below_conduction_band_eV": 0.19}], "formation_energy_with_fermi_level_at_valence_band_top_eV": {"0": 4.96, "-1": 5.42, "-2": 6.32}, "formation_energy_with_fermi_level_in_mid_gap_eV": 4.87, "growth_for_these_energies": {"favours_the_defect": "most", "chemical_potentials_from_elements_at_0_K_eV": {"Sr": -1.68, "Ge": 0.0}, "in_equilibrium_with": ["the phases into which the crystal would decompose, in its place", "elemental Ge", "solid SrGe₂ from the Materials Project"]}, "unpaired_electrons": {"0": 0, "-1": 1, "-2": 0}, "capture_of_a_carrier": {"check_of_the_relaxation_energy": {"method": "r²SCAN in VASP, on its own structures, corrected for each cell's size", "in_the_first_supercell_at_one_k_point_eV": 0.13, "in_128_atoms_with_four_k_points_eV": 0.12}, "charge_before": 0, "captures": "electron", "zero_phonon_line_eV": 0.63, "relaxation_energy_eV": 0.13, "mean_phonon_energy_meV": 26, "huang_rhys_factor": 4.9, "classical_barrier_to_nonradiative_capture_eV": 0.51, "emission_peak_if_radiative_eV": 0.51, "emission_width_at_300_K_eV": 0.2}}, "bader_charges": {"method": "Bader's partition of r²SCAN's density in our DFT code, on VASP's structures and spins, in units of e. They are usually much smaller than formal charges.", "by_the_cell's_charge": {"0": {"guest": 1.29, "atom_that_it_replaces": -0.34, "nearest_neighbours": [{"element": "Ge", "count": 4, "mean_charge": -0.44, "in_the_perfect_crystal": -0.34}, {"element": "Si", "count": 4, "mean_charge": 0.06, "in_the_perfect_crystal": 0.34}]}, "−1": {"guest": 1.29, "atom_that_it_replaces": -0.34, "nearest_neighbours": [{"element": "Ge", "count": 2, "mean_charge": -0.52, "in_the_perfect_crystal": -0.34}, {"element": "Si", "count": 4, "mean_charge": 0.04, "in_the_perfect_crystal": 0.34}]}, "−2": {"guest": 1.28, "atom_that_it_replaces": -0.34, "nearest_neighbours": [{"element": "Ge", "count": 3, "mean_charge": -0.56, "in_the_perfect_crystal": -0.34}, {"element": "Si", "count": 4, "mean_charge": 0.05, "in_the_perfect_crystal": 0.34}]}}}, "second_code": {"method": "Our DFT code repeated the stable states in r²SCAN as single points on VASP's structures and spins, with its own PAW files and its own energies of the elements. It then searched each for a lower electronic state, with the spin free and the atoms held. The structures, the band edges, any change in a larger supercell and any hydrogen-like estimate are taken from the first calculation, so those aren't checked.", "levels_above_valence_band": {"(0/−1)": {"VASP_eV": 0.46, "dft_eV": 0.46, "difference_as_percent_of_the_gap": -0.5}, "(−1/−2)": {"VASP_eV": 0.9, "dft_eV": 0.9, "difference_as_percent_of_the_gap": -0.4}}, "formation_energy_from_the_elements_in_mid_gap": {"VASP_eV": 3.2, "dft_eV": 3.2, "difference_as_percent": -0.1}, "search_by_charge": {"0": "It found no state more than 0.05 eV lower.", "−1": "It found no state more than 0.05 eV lower.", "−2": "It found no state more than 0.05 eV lower."}}, "g0w0": {"method": "Our DFT code ran G₀W₀ from r²SCAN, without spin–orbit coupling, on the host's own cell, with a k-mesh of 4×4×4, and on the defect's closed shells, with the supercell's 54 sites and one k-point. A closed shell's quasiparticle gives the level with the atoms held, and our own code corrects that for the cell's size, taking its charge as a point. VASP's energy of the relaxation that follows is added where an electron leaves, and subtracted where one arrives. A level that takes several electrons at once is the mean of its steps. These levels weren't converged in the cell's size or checked against measurements, and a d or f level can depend strongly on the functional from which G₀W₀ starts.", "host's_gap_eV": 1.18, "levels": {"(0/−1)": {"r²SCAN's_level_as_percent_of_HSE06's_gap": 42, "G₀W₀'s_level_above_its_valence_band_eV": 0.56, "as_percent_of_its_gap": 47, "steps": [{"from_charge": 0, "to_charge": -1, "G₀W₀'s_level_with_the_atoms_held_eV": 1.09, "r²SCAN's_relaxation_energy_eV": 0.13, "change_in_a_larger_supercell_eV": -0.41}]}, "(−1/−2)": {"r²SCAN's_level_as_percent_of_HSE06's_gap": 82, "G₀W₀'s_level_above_its_valence_band_eV": 0.98, "as_percent_of_its_gap": 83, "steps": [{"from_charge": -2, "to_charge": -1, "G₀W₀'s_level_with_the_atoms_held_eV": 0.91, "r²SCAN's_relaxation_energy_eV": 0.26, "change_in_a_larger_supercell_eV": -0.19}]}}}}, "HSE06": {"method": {"name": "HSE06 supercell at one k-point, with the atoms relaxed from where r²SCAN left them after a search in PBEsol, and corrected for its size, with r²SCAN's changes of energy in a larger supercell of 128 atoms at four k-points", "program": "Our DFT code, after the semilocal runs in VASP 6.6.1, with our own scripts for the search, the relaxations and the size correction", "known_error": "As it's run here, against 18 measured levels of s and p elements on a site (13 in Si or Ge), this method was 0.08 eV off on average, or 9% of the gap (36% at worst), and mostly too high, where guessing mid-gap is 32% off. That passed our mark. The tests of the method as it's run here weren't blind: the calculation, and our rules for which values count, were refined after results on those cases had been seen, though nothing was fitted to them."}, "values": {"host_band_gap_eV": 1.09, "stable_charges": [0, -1, -2], "further_charges_may_be_stable": true, "transition_levels": [{"charges": "0/-1", "above_valence_band_eV": 0.44, "below_conduction_band_eV": 0.66}, {"charges": "-1/-2", "above_valence_band_eV": 0.81, "below_conduction_band_eV": 0.29}], "capture_of_a_carrier": {"check_of_the_relaxation_energy": {"method": "r²SCAN in VASP, on its own structures, corrected for each cell's size", "in_the_first_supercell_at_one_k_point_eV": 0.13, "in_128_atoms_with_four_k_points_eV": 0.12}, "charge_before": 0, "captures": "electron", "zero_phonon_line_eV": 0.66, "relaxation_energy_eV": 0.16, "mean_phonon_energy_meV": 25, "huang_rhys_factor": 6.5, "classical_barrier_to_nonradiative_capture_eV": 0.38, "emission_peak_if_radiative_eV": 0.49, "emission_width_at_300_K_eV": 0.22}}}, "DD-RSH-CAM": {"method": {"name": "DD-RSH-CAM supercell at one k-point, with the atoms relaxed from where r²SCAN left them after a search in PBEsol, and corrected for its size, with r²SCAN's changes of energy in a larger supercell of 128 atoms at four k-points", "program": "Our DFT code, after the semilocal runs in VASP 6.6.1, with our own scripts for the search, the relaxations and the size correction", "known_error": "As it's run here, against 16 measured levels of s and p elements on a site (13 in Si or Ge), this method was 0.10 eV off on average, or 10% of the gap (42% at worst), and mostly too high, where guessing mid-gap is 31% off. That passed our mark. It gave no value for 2 more. The tests of the method as it's run here weren't blind: the calculation, and our rules for which values count, were refined after results on those cases had been seen, though nothing was fitted to them."}, "values": {"host_band_gap_eV": 1.01, "stable_charges": [0, -1, -2], "further_charges_may_be_stable": true, "transition_levels": [{"charges": "0/-1", "above_valence_band_eV": 0.42, "below_conduction_band_eV": 0.59}, {"charges": "-1/-2", "above_valence_band_eV": 0.77, "below_conduction_band_eV": 0.23}], "capture_of_a_carrier": {"check_of_the_relaxation_energy": {"method": "r²SCAN in VASP, on its own structures, corrected for each cell's size", "in_the_first_supercell_at_one_k_point_eV": 0.13, "in_128_atoms_with_four_k_points_eV": 0.12}, "charge_before": 0, "captures": "electron", "zero_phonon_line_eV": 0.59, "relaxation_energy_eV": 0.15, "mean_phonon_energy_meV": null, "huang_rhys_factor": null, "classical_barrier_to_nonradiative_capture_eV": 0.32, "emission_peak_if_radiative_eV": 0.44, "emission_width_at_300_K_eV": null}}}}, "agreement": "The functionals r²SCAN, HSE06 and DD-RSH-CAM agree that this defect can turn negative (an acceptor level), and that it is stable at a charge of 0, −1 and −2. A level counts here however deep it is, and needn't dope the crystal. Further charges may be stable in each. Of the levels that can be compared, (−1/−2) differs most: r²SCAN, HSE06 and DD-RSH-CAM put it 83%, 74% and 76% of the way up their gaps, and differ by 9% of the gap. These results aren't independent: the hybrids start from r²SCAN's structures and spins, or from each other's, and try no other charge, and r²SCAN takes HSE06's band edges.", "formation_energy_from_the_elements_in_mid_gap": {"about": "The guest comes from its element at 0 K, and any atom that it replaces returns to its own, so no compound limits their chemical potentials. The Fermi level is in the middle of HSE06's gap, and each method has its own lowest charge there. The elements have r²SCAN's structures and magnetic orders in each method, but for weak moments and moves worth under 0.05 eV, and any change that r²SCAN found in a larger supercell is added in each. Unless it's noted otherwise, the r²SCAN and rev-vdW-DF2 values are VASP's, shifted by our DFT code's difference from it on single points in r²SCAN. The HSE06 value comes from the same code and supercells as its levels, with no dispersion forces. The rev-vdW-DF2 value comes from single points in VASP on r²SCAN's structures and spins, at each charge within 0.5 eV of the lowest in r²SCAN. HSE06's and rev-vdW-DF2's formation energies haven't been checked against measurements.", "r²SCAN": {"program": "VASP, shifted towards our DFT code", "charge": -1, "energy_eV": 3.2}, "HSE06": {"program": "our DFT code", "charge": -1, "energy_eV": 3.41, "by_charge_with_fermi_level_at_valence_band_top_eV": {"0": 3.52, "−1": 3.96, "−2": 4.76}}, "rev-vdW-DF2": {"program": "VASP, shifted towards our DFT code", "charge": -1, "energy_eV": 2.58}, "agreement": {"on_the_sign": "they agree", "spread_eV": 0.83, "spread_as_percent_of_the_mean_size": 27}}, "explaining_quantities": {"about": "These are for the first supercell, and the charges that came out stable, except those whose energy is only an estimate. Each functional relaxes from the last one's structure, and stops once it's predicted to gain under 8 meV more (16 in r²SCAN, after its first step), so distances may be a few hundredths of an Å off its own minimum, or still the last one's. One k-point can split bonds that should be equal, by as much as 6% for a soft centre in a narrow gap, and so a splitting of that size doesn't show a real distortion. A guest's move off its site may be false too. Orbitals are Kohn–Sham ones at the supercell's one k-point, which misses the band edges, and count from that functional's own valence-band top with no correction for the cell's charge, so they aren't transition levels. The nearest atoms needn't all be bonded.", "host_band_edges_on_r²SCAN's_structure_with_the_mean_potentials_aligned": {"r²SCAN": {"valence_band_top_eV": 0.0, "conduction_band_bottom_eV": 0.78}, "HSE06": {"valence_band_top_eV": -0.21, "conduction_band_bottom_eV": 0.89}}, "host_static_permittivity_in_r²SCAN_principal_values": [13.0, 13.0, 13.0], "r²SCAN": {"moments_and_shares": "within VASP's atomic spheres", "nearest_atoms_of_the_replaced_atom_Å": {"Si": [2.4, 2.4, 2.41, 2.4]}, "by_charge": {"0": {"nearest_atoms_Å": {"Si": [2.8, 2.87, 2.99, 3.0, 3.43, 3.46], "Ge": [3.18, 3.2, 3.38, 3.41]}, "guest_off_its_site_Å": 1.28, "largest_move_of_a_host_atom_Å": 1.27, "the_cell's_moment_μB": 0, "highest_filled_orbital": {"eV": -0.18, "percent_on_the_guest": 9}, "lowest_empty_orbital": {"eV": 0.68, "percent_on_the_guest": 8}}, "-1": {"nearest_atoms_Å": {"Si": [2.81, 2.9, 2.97, 2.97], "Ge": [3.15, 3.16, 3.51, 3.51]}, "guest_off_its_site_Å": 1.24, "largest_move_of_a_host_atom_Å": 1.42, "the_cell's_moment_μB": 1, "moment_on_the_guest_μB": 0.06, "highest_filled_orbital": {"eV": 0.4, "percent_on_the_guest": 8}, "lowest_empty_orbital": {"eV": 0.76, "percent_on_the_guest": 10}}, "-2": {"nearest_atoms_Å": {"Si": [2.79, 2.9, 2.91, 2.94], "Ge": [3.07, 3.18, 3.34]}, "guest_off_its_site_Å": 1.21, "largest_move_of_a_host_atom_Å": 1.6, "the_cell's_moment_μB": 0, "highest_filled_orbital": {"eV": 0.31, "percent_on_the_guest": 10}, "lowest_empty_orbital": {"eV": 1.2, "percent_on_the_guest": 2}}}}, "HSE06": {"moments_and_shares": "Hirshfeld's and Voronoi's, in our DFT code", "nearest_atoms_of_the_replaced_atom_Å": {"Si": [2.4, 2.4, 2.41, 2.4]}, "by_charge": {"0": {"nearest_atoms_Å": {"Si": [2.8, 2.87, 2.99, 3.0, 3.41, 3.44], "Ge": [3.18, 3.2, 3.38, 3.4]}, "guest_off_its_site_Å": 1.28, "largest_move_of_a_host_atom_Å": 1.26, "the_cell's_moment_μB": 0, "highest_filled_orbital": {"eV": -0.16, "percent_on_the_guest": 6}, "lowest_empty_orbital": {"eV": 1.02, "percent_on_the_guest": 4}}, "-1": {"nearest_atoms_Å": {"Si": [2.81, 2.88, 2.97, 2.97], "Ge": [3.15, 3.16, 3.5, 3.51]}, "guest_off_its_site_Å": 1.24, "largest_move_of_a_host_atom_Å": 1.41, "the_cell's_moment_μB": 1, "moment_on_the_guest_μB": 0.08, "highest_filled_orbital": {"eV": 0.44, "percent_on_the_guest": 5}, "lowest_empty_orbital": {"eV": 1.05, "percent_on_the_guest": 6}}, "-2": {"nearest_atoms_Å": {"Si": [2.79, 2.89, 2.89, 2.94], "Ge": [3.07, 3.16, 3.31]}, "guest_off_its_site_Å": 1.21, "largest_move_of_a_host_atom_Å": 1.6, "the_cell's_moment_μB": 0, "highest_filled_orbital": {"eV": 0.27, "percent_on_the_guest": 5}, "lowest_empty_orbital": {"eV": 1.54, "percent_on_the_guest": 1}}}}, "DD-RSH-CAM": {"moments_and_shares": "Hirshfeld's and Voronoi's, in our DFT code", "nearest_atoms_of_the_replaced_atom_Å": {"Si": [2.4, 2.4, 2.41, 2.4]}, "by_charge": {"0": {"nearest_atoms_Å": {"Si": [2.8, 2.87, 2.98, 2.99, 3.39, 3.42], "Ge": [3.17, 3.19, 3.37, 3.39]}, "guest_off_its_site_Å": 1.3, "largest_move_of_a_host_atom_Å": 1.27, "the_cell's_moment_μB": 0, "highest_filled_orbital": {"eV": -0.21, "percent_on_the_guest": 6}, "lowest_empty_orbital": {"eV": 1.0, "percent_on_the_guest": 4}}, "-1": {"nearest_atoms_Å": {"Si": [2.81, 2.88, 2.95, 2.96], "Ge": [3.14, 3.15, 3.49, 3.5]}, "guest_off_its_site_Å": 1.26, "largest_move_of_a_host_atom_Å": 1.42, "the_cell's_moment_μB": 1, "moment_on_the_guest_μB": 0.08, "highest_filled_orbital": {"eV": 0.42, "percent_on_the_guest": 5}, "lowest_empty_orbital": {"eV": 1.01, "percent_on_the_guest": 5}}, "-2": {"nearest_atoms_Å": {"Si": [2.78, 2.88, 2.89, 2.93], "Ge": [3.06, 3.15, 3.3]}, "guest_off_its_site_Å": 1.23, "largest_move_of_a_host_atom_Å": 1.61, "the_cell's_moment_μB": 0, "highest_filled_orbital": {"eV": 0.24, "percent_on_the_guest": 5}, "lowest_empty_orbital": {"eV": 1.45, "percent_on_the_guest": 1}}}}}, "structure": {"host": {"relaxed_in": "r²SCAN", "relaxed_by": "our DFT code", "cell": {"a": 5.547}, "sites": [["Ge", "4a", 0, 0, 0], ["Si", "4c", 0.25, 0.25, 0.25]], "starting_structure": "a calculated one from the Materials Project"}, "defect_in_r²SCAN": {"supercell_vectors_Å": [[-8.32, 0.0, 8.32], [0.0, 8.32, 8.32], [-8.32, 8.32, 0.0]], "the_16_nearest_atoms_from_the_guest_by_charge_Å": {"0": [["Si", 1.99, -0.19, -1.96], ["Si", -1.95, -0.69, 1.99], ["Si", -0.95, 2.5, -1.35], ["Si", 1.38, 2.48, 1.0], ["Ge", -2.72, -1.63, -0.15], ["Ge", 0.19, -1.61, 2.75], ["Ge", 0.27, -1.51, -3.02], ["Ge", 3.05, -1.51, -0.22], ["Si", -1.12, -2.85, -1.54], ["Si", 1.58, -2.84, 1.17], ["Ge", -2.49, 1.53, 2.52], ["Ge", -2.46, 1.34, -2.88], ["Ge", 2.92, 1.34, 2.51], ["Si", -3.91, -0.1, -1.58], ["Si", 1.62, -0.09, 3.95], ["Ge", 0.23, -4.3, -0.18]], "-1": [["Si", 1.99, -0.23, -1.98], ["Si", -1.93, -0.97, 1.93], ["Si", -0.89, 2.43, -1.45], ["Si", 1.46, 2.42, 0.9], ["Ge", -2.61, -1.75, -0.29], ["Ge", 0.3, -1.74, 2.62], ["Ge", 0.34, -1.59, -3.1], ["Ge", 3.11, -1.59, -0.33], ["Si", -1.05, -2.97, -1.68], ["Si", 1.68, -2.97, 1.07], ["Ge", -2.37, 1.33, 2.38], ["Ge", -2.39, 1.25, -2.98], ["Ge", 2.99, 1.25, 2.41], ["Si", -3.83, -0.2, -1.68], ["Si", 1.69, -0.2, 3.84], ["Ge", 0.31, -4.4, -0.29]], "-2": [["Si", 1.81, -0.24, -2.12], ["Si", 1.57, 2.37, 0.57], ["Si", -1.97, -1.34, 1.66], ["Si", -0.8, 2.23, -1.74], ["Ge", 0.33, -1.98, 2.32], ["Ge", -2.47, -1.89, -0.66], ["Ge", -2.36, 1.03, 2.13], ["Ge", 3.09, -1.74, -0.68], ["Si", 1.74, -3.16, 0.76], ["Ge", 3.02, 1.08, 2.08], ["Ge", 0.42, -1.74, -3.39], ["Si", -0.98, -3.15, -2.03], ["Si", 1.71, -0.39, 3.51], ["Ge", -2.34, 1.08, -3.29], ["Si", -3.77, -0.38, -2.0], ["Ge", 0.39, 3.77, 2.12]]}}}, "notes": {"on all the methods": ["Charges from 0 to −2 were calculated, in a supercell of 54 atoms whose images lie 11.8 Å apart. There, at one mean-value k-point, away from Γ, VASP relaxed 51 defect structures with PBEsol, and then, with r²SCAN, the best at each charge that the defect held. A relaxation stops, often at its first step in the second functional, once it is predicted to gain under 4 meV more in the first or 8 meV in the second (16 after its first step), and that gain is counted. One that runs out of steps may have up to 50 meV left. The size correction (after Kumagai and Oba) uses a static permittivity of 13.0. Of the structures in PBEsol, 36 began from random distortions, at charges of 0, −1 and −2. Where PBEsol left other forms near the best there, the lowest few were relaxed in r²SCAN too. Last, two in PBEsol began from the best structure of a nearby charge. That stage, with its finds carried to nearby charges, lowered the first supercell's own state by 0.12 eV at −2. Since the first supercell's size can decide between close structures, three more of them, at charges of 0, −1 and −2, were relaxed in r²SCAN in a larger one too. No clearly lower state came of that.", "No run was made at a positive charge, since the search stops where PBEsol shows no level of the defect's own for more holes, so such a state isn't ruled out. That near the conduction-band bottom, and at so high a charge, (−1/−2) may not lie in the gap at all, given the error of the correction for the cell's size.", "At a charge of 0 and −1 the larger supercell changed the energy by far more than is usual, so the two cells may have relaxed to different structures, and the energies and levels there are less sure. The capture's numbers may then be far off, since its energy includes that change, and its relaxation is the first cell's.", "Only the nearest neighbours are listed, so longer bonds may be left out.", "Every value leaves out spin–orbit coupling, which in r²SCAN narrows the host's gap by 0.06 eV (7%).", "The host was relaxed with its symmetry kept. On a coarser k-mesh that both codes took, VASP's gap with the supercell's PAW files differs from our DFT code's in HSE06 by +0.009 eV (+0.9%), and in DD-RSH-CAM by +0.058 eV (+5.8%). The conduction-band bottom is set by our DFT code's gap, so depths below it from VASP's cells would change by as much against VASP's own.", "DD-RSH-CAM's share of exact exchange comes from the electronic permittivity in r²SCAN, and wasn't made self-consistent. Fitted to the screening in the random-phase approximation on r²SCAN's bands, its inverse range is 1.22 Å⁻¹.", "The search can still miss a lower structure. In 91 settled defects of a random sample, twelve further random starting structures at each charge that they held lowered the least energy at some Fermi level by over 0.1 eV in 11, in r²SCAN's first supercell. The median of those falls was 0.4 eV (17% of the gap), and the largest 1.9 eV. Counting unstable charges too, 27 of 424 states fell by over 0.1 eV. This record's values include no such further random structures.", "At a charge of −2, the stage with random starts replaced the search's earlier state, for a gain of under 0.5 eV. That earlier state may not have gone on to any larger supercell or hybrid, where it could be the lower. ", "To scale any error here, 0.1 eV is 9.1% of this crystal's gap in HSE06. The tests and other runs of ours that the methods' notes cite mostly used earlier builds of the programs."], "on r²SCAN": ["Aligned by the mean electrostatic potential, HSE06's valence-band top lies 0.21 eV below r²SCAN's, and its conduction-band bottom 0.11 eV above r²SCAN's, whose gap is 0.78 eV with the supercell's settings. Unless it is said below, a deep level stays put while those edges move, so its depth changes by that edge's shift.", "With r²SCAN, VASP also relaxed the states that are stable or nearly so in a larger supercell, of 128 atoms whose images lie 15.7 Å apart, and corrected them likewise. That changed their energies by +0.99 eV at 0, +0.58 eV at −1 and +0.39 eV at −2. In that cell they and the perfect crystal were last relaxed with four k-points in place of one, which by itself changed their energies by up to 0.41 eV. The results include those changes, while the structures and the relaxation that follows a capture are the first cell's. Any other charge takes the change of the nearest one that was repeated. Counting from the valence-band top, the first cell alone gave (0/−1) at 0.87 eV; (−1/−2) at 1.09 eV. A still larger cell might move (0/−1), (−1/−2) and the formation energy by up to as much again, either way.", "At a charge of −2, it has 4 Si at 2.79 to 2.94 Å and 3 Ge at 3.07 to 3.34 Å, where Ge had 4 Si at 2.40 Å, and lies 1.2 Å off the site, and one Si atom has moved 1.6 Å away from the defect's site. At a charge of −1, with one unpaired electron and 45% of the atoms' spin on one Si, one Sr and one Ge, it has 4 Si at 2.81 to 2.97 Å and 2 Ge at 3.16 Å, where Ge had 4 Si at 2.40 Å, and lies 1.2 Å off the site, and one Si atom has moved 1.4 Å away from the defect's site. At a charge of 0, it has 4 Si at 2.80 to 3.00 Å and 4 Ge at 3.18 to 3.41 Å, where Ge had 4 Si at 2.40 Å, and lies 1.3 Å off the site, and one Si atom has moved 1.3 Å away from the defect's site.", "These energies put the crystal 14 meV per atom above its competing phases of other formulas, which is within the functional's error, so it is taken as level with them, which narrows the chemical potentials' range or fixes them.", "At a charge of 0 the defect can capture an electron from the conduction-band bottom, which frees 0.63 eV. The atoms then move, by 2.7 amu^½ Å in mass-weighted distance, and give 0.13 eV to phonons, so the emission peaks at 0.51 eV. By the forces that set off that motion, the phonons' mean energy is 26 meV, and so the Huang–Rhys factor is 4.9. That makes the band 0.13 eV wide at half its height in the cold, and 0.20 eV at 300 K. The two states' parabolas cross 0.51 eV up, which is the classical barrier to capture without light. Any error in HSE06's gap passes into these energies. Stiff modes rule the phonons' mean energy, so the Huang–Rhys factor is a lower bound. In our tests of an earlier version of this method in GaN, emission peaks were 0.15 to 0.9 eV too low, or 4 to 26% of its gap.", "The supercell's shape and volume were held, and the strain around this Sr reaches its images, so the formation energies may be too high or too low.", "The chemical potentials rest on energies at 0 K in r²SCAN, by our DFT code, of the elements, the host and any competing phases, each relaxed within its symmetry and searched for lower magnetic states in small cells. Those phases were picked from lists of known and predicted crystals by earlier calculations and learned potentials' estimates, so one may have been missed. Unmeasured cells that seem to be only the host with a little of the guest weren't counted."], "on HSE06": ["Our DFT code then relaxed the perfect cell and three of the defect's structures in HSE06, on the same lattice. The perfect cell's atoms hardly moved. The valence-band top is the perfect cell's highest level, moved by HSE06's step from its k-point to the true top, and the gap of 1.1 eV is HSE06's by our DFT code.", "At each structure's end our DFT code searched for a lower electronic state, with the net spin free. The atoms were held in that search, so it can miss a state that is lower only once they have moved. For the states that count it found none more than 0.03 eV lower.", "With r²SCAN, VASP also relaxed the states that are stable or nearly so in a larger supercell, of 128 atoms whose images lie 15.7 Å apart, and corrected them likewise. That changed their energies by +0.99 eV at 0, +0.58 eV at −1 and +0.39 eV at −2. In that cell they and the perfect crystal were last relaxed with four k-points in place of one, which by itself changed their energies by up to 0.41 eV. HSE06 wasn't run in that cell, and its energies at those charges are given the same changes. A still larger cell might move a level by up to as much again, either way. Any other charge takes the change of the nearest one that was repeated.", "As the Fermi level rises through the gap, the defect's charge goes from 0 to −1, then −2. (0/−1) lies 0.44 eV above the valence-band top and 0.66 eV below the conduction-band bottom. (−1/−2) lies 0.81 eV above the valence-band top and 0.29 eV below the conduction-band bottom. No positive state was found to be stable in the gap.", "Counting from the valence-band top, the study from r²SCAN's energies, in the same gap, has (0/−1) at 0.46 eV; (−1/−2) at 0.90 eV.", "At a charge of −2, it has 4 Si at 2.79 to 2.94 Å and 3 Ge at 3.07 to 3.31 Å, where Ge had 4 Si at 2.40 Å, and lies 1.2 Å off the site, and one Si atom has moved 1.6 Å away from the defect's site. At a charge of −1, with one unpaired electron, it has 4 Si at 2.81 to 2.97 Å and 2 Ge at 3.15 Å, where Ge had 4 Si at 2.40 Å, and lies 1.2 Å off the site, and one Si atom has moved 1.4 Å away from the defect's site. At a charge of 0, it has 5 Si at 2.80 to 3.41 Å and 4 Ge at 3.18 to 3.40 Å, where Ge had 4 Si at 2.40 Å, and lies 1.3 Å off the site, and one Si atom has moved 1.3 Å away from the defect's site.", "The defect's own relaxation in HSE06 gained 0.01 eV at 0, 0.01 eV at −1 and 0.01 eV at −2.", "At a charge of 0 the defect can capture an electron from the conduction-band bottom, which frees 0.66 eV. The atoms then move, by 2.8 amu^½ Å in mass-weighted distance, and give 0.16 eV to phonons, so the emission peaks at 0.49 eV. By the forces that set off that motion, the phonons' mean energy is 25 meV, and so the Huang–Rhys factor is 6.5. That makes the band 0.15 eV wide at half its height in the cold, and 0.22 eV at 300 K. The two states' parabolas cross 0.38 eV up, which is the classical barrier to capture without light. Any error in HSE06's gap passes into these energies. Stiff modes rule the phonons' mean energy, so the Huang–Rhys factor is a lower bound. This hybrid's light, as it's calculated here, wasn't checked against measurement."], "on DD-RSH-CAM": ["Our DFT code then relaxed the perfect cell and three of the defect's structures in DD-RSH-CAM, on the same lattice. The perfect cell's atoms hardly moved. The valence-band top is the perfect cell's highest level, moved by DD-RSH-CAM's step from its k-point to the true top, and the gap of 1.0 eV is DD-RSH-CAM's by our DFT code. DD-RSH-CAM's share of exact exchange falls from 100% at short range to 8% at long range, which is the inverse of the crystal's electronic permittivity, and is half way between at 0.4 Å.", "At each structure's end our DFT code searched for a lower electronic state, with the net spin free. The atoms were held in that search, so it can miss a state that is lower only once they have moved. For the states that count it found none more than 0.03 eV lower.", "With r²SCAN, VASP also relaxed the states that are stable or nearly so in a larger supercell, of 128 atoms whose images lie 15.7 Å apart, and corrected them likewise. That changed their energies by +0.99 eV at 0, +0.58 eV at −1 and +0.39 eV at −2. In that cell they and the perfect crystal were last relaxed with four k-points in place of one, which by itself changed their energies by up to 0.41 eV. DD-RSH-CAM wasn't run in that cell, and its energies at those charges are given the same changes. A still larger cell might move a level by up to as much again, either way. Any other charge takes the change of the nearest one that was repeated.", "As the Fermi level rises through the gap, the defect's charge goes from 0 to −1, then −2. (0/−1) lies 0.42 eV above the valence-band top and 0.59 eV below the conduction-band bottom. (−1/−2) lies 0.77 eV above the valence-band top and 0.23 eV below the conduction-band bottom. No positive state was found to be stable in the gap.", "Counting from the valence-band top, the study from r²SCAN's energies, in HSE06's gap of 1.1 eV, has (0/−1) at 0.46 eV; (−1/−2) at 0.90 eV. That puts (0/−1) 0.63 eV and (−1/−2) 0.19 eV below HSE06's conduction-band bottom.", "At a charge of −2, it has 4 Si at 2.78 to 2.93 Å and 3 Ge at 3.06 to 3.30 Å, where Ge had 4 Si at 2.40 Å, and lies 1.2 Å off the site, and one Si atom has moved 1.6 Å away from the defect's site. At a charge of −1, with one unpaired electron, it has 4 Si at 2.81 to 2.96 Å and 2 Ge at 3.15 Å, where Ge had 4 Si at 2.40 Å, and lies 1.3 Å off the site, and one Si atom has moved 1.4 Å away from the defect's site. At a charge of 0, it has 6 Si at 2.80 to 3.42 Å and 4 Ge at 3.17 to 3.39 Å, where Ge had 4 Si at 2.40 Å, and lies 1.3 Å off the site, and one Si atom has moved 1.3 Å away from the defect's site.", "The defect's own relaxation in DD-RSH-CAM gained 0.02 eV at 0, 0.02 eV at −1 and 0.02 eV at −2.", "At a charge of 0 the defect can capture an electron from the conduction-band bottom, which frees 0.59 eV. The atoms then move, by 2.9 amu^½ Å in mass-weighted distance, and give 0.15 eV to phonons, so the emission peaks at 0.44 eV. The two states' parabolas cross 0.32 eV up, which is the classical barrier to capture without light. Any error in DD-RSH-CAM's gap passes into these energies. With the atoms held, the captured electron's level lies near its band as the supercell's own run has that, which needn't be at the edge from which these energies count. So it may be mixed with that band's states, which would weaken the forces, and the phonons' energy, the Huang–Rhys factor and any emission's width aren't settled. This hybrid's light, as it's calculated here, wasn't checked against measurement."]}, "run_times": ["HSE06 single point, with a search for lower states, in our DFT code (54 atoms): 113 s on 8 vCPUs (AMD EPYC).", "HSE06 relaxation, with a search for lower states, in our DFT code (54 atoms): 66 s on 8 vCPUs (AMD EPYC).", "HSE06 band edges of the host in our DFT code (2 atoms): 5 s on 16 vCPUs (AMD EPYC).", "HSE06 relaxation, with a search for lower states, in our DFT code, 2 runs (54 atoms): 15 to 22 s each on one H200.", "HSE06 relaxation, with a search for lower states, in our DFT code (54 atoms): 11 s on one H100.", "DD-RSH-CAM single point, with a search for lower states, in our DFT code (54 atoms): 104 s on 8 vCPUs (AMD EPYC).", "DD-RSH-CAM relaxation, with a search for lower states, in our DFT code (54 atoms): 64 s on 8 vCPUs (AMD EPYC).", "DD-RSH-CAM band edges of the host in our DFT code (2 atoms): 7 s on 16 vCPUs (AMD EPYC).", "DD-RSH-CAM relaxation, with a search for lower states, in our DFT code, 3 runs (54 atoms): 15 to 30 s each on one H200.", "HSE06 single point, with a search for lower states, in our DFT code (54 atoms): 10 s on one H200.", "DD-RSH-CAM single point, with a search for lower states, in our DFT code (54 atoms): 20 s on one H200.", "HSE06 single point of a reference in our DFT code, 2 runs (1 to 2 atoms): 14 to 16 s each on 8 vCPUs (AMD EPYC, Intel Xeon).", "r²SCAN single point, with a search for lower states, in our DFT code, 4 runs (54 atoms): 35 to 67 s each on 8 vCPUs (AMD EPYC).", "r²SCAN single point of a reference in our DFT code, 2 runs (1 to 2 atoms): 4 to 6 s each on 8 vCPUs (AMD EPYC, Intel Xeon).", "G₀W₀ of the host in our DFT code (2 atoms): 7 s on 16 vCPUs (AMD EPYC).", "G₀W₀ of a doped supercell in our DFT code, 2 runs (54 atoms): 61 to 64 s each on 16 vCPUs (Intel Xeon)."]}